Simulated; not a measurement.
{"formula": "Ba2SrAg", "space_group": "P2_12_12_1", "property": "electric field gradients and quadrupole couplings", "method": {"name": "r²SCAN", "program": "dft", "known_error": "In our tests on 74 crystals, none a known magnet or with a U, 83 quadrupole couplings lay typically 10% from the measured ones, but small ones can be far off, and in four salts with nearly degenerate d orbitals Fe's Mössbauer splittings were mostly 1.6 to 3 times too large."}, "notes": ["The gradients are for atoms at rest. Vzz is the tensor's principal value of largest size. A coupling is the size of eQVzz/h, for the isotope's tabulated quadrupole moment Q (Stone, IAEA, INDC(NDS)-0833, 2021). A site's number counts its element's sites in the structure's order.", "The remaining notes are on the crystal's structure and ground state.", "r²SCAN can give a metal moments that are too large, or that the real one lacks, and can choose the wrong order."], "caution": "Some of these results are doubtful; see the notes after them.", "values": {"sites": {"Ba1": {"Vzz_1e21_V_per_m2": 2.47, "asymmetry": 0.39, "Vzz_axis": "at 64° to its shortest bond (to Ag)", "isotope": "137Ba", "quadrupole_coupling_size_MHz": 14.1, "highest_NQR_line_MHz": 7.22}, "Ba2": {"Vzz_1e21_V_per_m2": 2.77, "asymmetry": 0.76, "Vzz_axis": "at 69° to its shortest bond (to Ag)", "isotope": "137Ba", "quadrupole_coupling_size_MHz": 15.8, "highest_NQR_line_MHz": 8.61}, "Sr": {"Vzz_1e21_V_per_m2": -3.18, "asymmetry": 0.48, "isotope": "87Sr", "quadrupole_coupling_size_MHz": 23.4, "highest_NQR_line_MHz": 3.83}, "Ag": {"Vzz_1e21_V_per_m2": 3.71, "asymmetry": 0.99}}}, "structure": {"cell": {"a": 7.819, "b": 8.535, "c": 11.558}, "sites": [["Ba", "4a", 0.0642, 0.1834, 0.0755], ["Ba", "4a", 0.0901, 0.1754, 0.4348], ["Sr", "4a", 0.0884, 0.4579, 0.7489], ["Ag", "4a", 0.2087, 0.8784, 0.2379]], "relaxed_in": "r²SCAN", "starting_structure": "a calculated one from the Alexandria database"}, "ground_state": {"method": "r²SCAN", "program": "dft", "energy_above_hull_meV_per_atom": 14, "magnetic_order": "ferromagnetic", "kind_of_order_is_decided_in_this_method": false}, "notes_on_the_results": {"notes": ["The run for the nuclei lost most of the crystal's weak moments, so its values aren't those of the magnetic state.", "At Sr and Ag, a coarser mesh of k-points may change the gradient by up to a quarter, or by 0.04 × 10²¹ V/m² where it is small.", "Where the asymmetry is near 1, Vzz's sign and axis say little.", "The remaining notes are on the crystal's structure and ground state.", "The crystal's relaxation began in space group Pnma with 16 atoms in the primitive cell, and didn't keep that symmetry.", "The magnetic order is undecided, since a rougher run with opposed spins, which are slight within the atomic spheres, ended near or below parallel spins and wasn't followed up."]}, "run_times": {"this_property": ["r²SCAN single point with electric field gradients, 2 runs (16 atoms, spin-polarised): 12 min (120 k-points) and 14 min (240 k-points) on 16 vCPUs (AMD EPYC)."]}}